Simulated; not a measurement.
{"formula": "K3NbSe4", "space_group": "Pnma", "property": "point defect", "of": {"defect": "interstitial H"}, "method": {"name": "r²SCAN+rVV10 supercell at one k-point, searched from several starting structures in PBEsol, corrected for its size, and set against HSE06's band edges", "program": "VASP 6.6.1, with our DFT code for the band edges and the permittivity, and pydefect 0.10.1 for the correction", "known_error": "Hydrogen's levels were 0.07 eV from measured ones on average in eight semiconductors; formation energies were 0.5 eV off for Schottky and Frenkel pairs, nearly all in halides, and a like calculation of neutral oxygen vacancies was 0.8 eV off."}, "notes": ["Charges from +1 to −1 were calculated, in a supercell of 64 atoms whose images lie 13.6 Å apart. There, at one mean-value k-point, away from Γ, VASP relaxed eleven defect structures with PBEsol, and then, with r²SCAN+rVV10, the best at each charge that the defect held. A relaxation stops, often at its first step in the second functional, once it is predicted to gain under 4 meV more in the first or 8 meV in the second, and that gain is counted. One that runs out of steps may have up to 50 meV left. The size correction (after Kumagai and Oba) uses a static permittivity of 6.9 to 10.8 by axis.", "H₂ is taken as no richer than at 1000 K and 1 bar, and all else is at 0 K.", "Only its likeliest places were calculated, so a lower one may have been missed. Only the nearest neighbours are listed, so longer bonds may be left out. HSE06 often makes so wide a gap too narrow, by a few tenths of an eV or, in the widest, by over 2 eV, so levels may lie further from one edge or both than is given, and one just inside the true gap may be missed. The edges' error also passes into the formation energies of charged states, and of those with a shallow or localised carrier.", "The remaining notes are on the crystal's structure and ground state.", "The gap in r²SCAN+rVV10 is typically 20 to 30% too narrow, by our tests."], "values": {"host_band_gap_eV": 2.66, "stable_charges": [1, -1], "transition_levels": [{"charges": "+1/-1", "above_valence_band_eV": 1.58, "below_conduction_band_eV": 1.08}], "formation_energy_with_fermi_level_at_valence_band_top_eV": {"+1": 0.45, "0": 2.18, "-1": 3.61}, "formation_energy_with_fermi_level_in_mid_gap_eV": 1.78, "growth_for_these_energies": {"favours_the_defect": "most", "chemical_potentials_from_elements_at_0_K_eV": {"H": -0.71}, "in_equilibrium_with": ["H₂ gas at 1000 K and 1 bar"]}, "capture_of_a_carrier": {"charge_before": -1, "captures": "hole", "zero_phonon_line_eV": 1.42, "relaxation_energy_eV": 0.66, "mean_phonon_energy_meV": null, "huang_rhys_factor": null, "classical_barrier_to_nonradiative_capture_eV": null, "emission_peak_if_radiative_eV": 0.77, "emission_width_at_300_K_eV": 0.46}}, "structure": {"cell": {"a": 9.597, "b": 11.005, "c": 9.659}, "sites": [["K", "4c", 0.1298, 0.25, 0.0886], ["K", "8d", 0.0562, 0.5457, 0.2923], ["Nb", "4c", 0.2122, 0.25, 0.5156], ["Se", "4c", 0.19, 0.25, 0.7624], ["Se", "4c", 0.4824, 0.25, 0.0848], ["Se", "8d", 0.1657, 0.5698, 0.9479]], "relaxed_in": "r²SCAN+rVV10", "starting_structure": "a calculated one from the Materials Project"}, "ground_state": {"method": "r²SCAN+rVV10", "program": "our DFT code", "energy_above_hull_meV_per_atom": 0, "magnetic_order": "none"}, "notes_on_the_results": {"notes": ["Aligned by the mean electrostatic potential, HSE06's valence-band top lies 0.25 eV below r²SCAN+rVV10's, and its conduction-band bottom 0.29 eV above r²SCAN+rVV10's, whose gap is 2.12 eV with the supercell's settings. Unless it is said below, a deep level stays put while those edges move, so its depth changes by that edge's shift.", "The level (+1/−1) takes more than one electron at once (negative U), and there the charge 0 lies 0.15 eV higher.", "At a charge of +1, it has 1 Se at 1.54 Å. At a charge of −1, it has 1 Nb at 1.83 Å.", "At a charge of −1 the defect can capture a hole from the valence-band top, which frees 1.42 eV. The atoms then rearrange, by 9.7 amu^½ Å in mass-weighted distance, and give 0.66 eV to phonons, so the emission peaks at 0.77 eV. Of that relaxation, 0.18 eV is the correction for the cell's size, mostly for the ions' polarisation beyond it. The motion and its forces are only those within the cell. An atom moves by 1.5 Å or more, so that distance is too long if a like site lies nearer. By the forces that set off that motion, the phonons' mean energy is 29 meV, and so the Huang–Rhys factor is 22. That makes the band 0.33 eV wide at half its height in the cold, and 0.46 eV at 300 K. The two states' parabolas cross 0.23 eV up, which is the classical barrier to capture without light. Any error in HSE06's gap passes into these energies. This capture is at the level (0/−1), 1.42 eV above the valence-band top and 1.23 eV below the conduction-band bottom. That isn't among the levels above, since the state at a charge of 0 misses being stable by 0.15 eV where it comes nearest. In that state, with one unpaired electron and 69% of the atoms' spin on one Nb, it has 1 Se at 1.56 Å. One pair of parabolas doesn't describe so long a move, so the phonons' energy, the Huang–Rhys factor and the barrier can't be trusted. In our tests in GaN, this method's emission peaks were 0.15 to 0.9 eV too low."]}, "run_times": {"this_property": ["Our DFT code, r²SCAN single point (32 atoms, 8 k-points): 24 s on 4 vCPUs (AMD EPYC).", "Our DFT code, r²SCAN single point (32 atoms, 36 k-points): 13 s on 16 vCPUs (AMD EPYC).", "Our DFT code, r²SCAN single point with band energies, 2 runs (32 atoms): 9 s (3×3×3 k-mesh, bands at 4 k-points) and 27 s (8 k-points, bands at 46 k-points) on 16 vCPUs (AMD EPYC).", "Our DFT code, r²SCAN single point with band energies (32 atoms, 8 k-points, bands at 4 k-points): 27 s on 4 vCPUs (AMD EPYC).", "Our DFT code, HSE06 single point (32 atoms, 4 k-points): 3.0 min on 32 vCPUs (Intel Xeon).", "Our DFT code, r²SCAN DFPT Γ-point phonons, permittivity and Born charges with their ground state (32 atoms, 3×3×3 k-mesh, further k-points of its own for the field's response): 7.2 min on 16 vCPUs (Intel Xeon).", "pydefect, finite-size charge corrections, 12 runs: 2 to 3 s each on 4 vCPUs (AMD EPYC), summing to 31 s.", "Its runs, timed or not, include those on the perfect crystal, and any on an element, but not those behind its hull of competing phases."]}}